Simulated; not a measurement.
{"material": "amorphous Mg₀.₆Hf₀.₄O₁.₄ on Si₃Ge", "family": "amorphous insulators on silicon, germanium and other cubic channels", "design": {"channel": "Si3Ge", "host": "Mg", "guest": "Hf", "share": 0.4, "nitrogen": 0}, "what": "one cell of amorphous Mg₀.₆Hf₀.₄O₁.₄", "formula": "Hf19Mg28O66", "method": "Quenched from the melt with the learned potential PET-MAD, which also gave the vibrations, and relaxed with its cell in r²SCAN (our DFT code). The gap with vibrations is from one snapshot, so its difference from the gap at rest is noisy. A gap is at Γ. It passes over one filled level for every 20 anions, and up to as many empty ones that are spread over fewer than ten atoms. The optical permittivity is from r²SCAN in VASP.", "check_against_measurements": {"summary": "This method failed its check, against internal photoemission from one group on 12 channels and photoemission from seven groups on silicon. Between channels, a change in the insulator's conduction edge over the channel's valence edge was 0.68 eV off (root mean square), where 0.5 was allowed and predicting no change gives 0.70. A change of insulator was 0.69 eV off for electrons, against 0.64, and 0.87 for holes, against 0.92. Without silica, both were about twice as far off as predicting no change. Against internal photoemission, the conduction edges of insulators other than silica lay 0.5 eV too low on silicon, on average, and 0.5 eV too high on germanium. Barriers for holes were 0.7 eV too high on average, and Al₂O₃'s and HfO₂'s on silicon 0.9 to 2.3 eV too high. Nine of the alloy channels weren't compared, SiGe among them. The channel's gap, which the barrier for electrons subtracts, is unchecked, as are the density, the permittivity and the bonds.", "properties": {}}, "caveats": ["By our own rule, a cell is partly crystallised if its cations' strongest Bragg peak is over half a perfect crystal's. Glassy ones have 0.15 to 0.4 of it, and some lie between.", "The hybrid's gaps of these glasses can miss those of real films by about 2 eV either way. Silica's is 9.9 eV against a measured 8.9 (Afanas'ev and Stesmans, 2000)."], "quench_ps": 14.1, "partly_crystallised": false, "density_g_cm3": 6.059, "optical_permittivity_zz": 3.376, "gap_ev": {"r2scan": 4.19, "hse06": 5.183, "dielectric_dependent_pbe0": 6.355, "dielectric_dependent_pbe0_with_vibrations": 6.266}, "cations": {"Hf": {"anions_around": 6.263, "median_bond_angstrom": 2.103}, "Mg": {"anions_around": 4.571, "median_bond_angstrom": 2.006}}, "largest_force_left_ev_angstrom": 0.047, "structure_from_learned_potential": {"lattice_angstrom": [[11.207, 0.0, 0.0], [0.0, 11.207, 0.0], [0.0, 0.0, 11.207]], "sites_fractional": [["O", 0.7405, 0.2285, 0.7455], ["O", 0.5669, 0.3894, 0.8543], ["O", 0.4968, 0.284, 0.6406], ["O", 0.3835, 0.5323, 0.8721], ["Mg", 0.3903, 0.6848, 0.9419], ["Mg", 0.8256, 0.2784, 0.6021], ["Hf", 0.1253, 0.0415, 0.6837], ["Mg", 0.4208, 0.4345, 0.7391], ["O", 0.9425, 0.0035, 0.1407], ["Mg", 0.5217, 0.6668, 0.5297], ["O", 0.7839, 0.2303, 0.1987], ["Mg", 0.8811, 0.7926, 0.8082], ["Mg", 0.7101, 0.4121, 0.7623], ["O", 0.657, 0.1469, 0.9523], ["O", 0.9569, 0.3892, 0.6273], ["Mg", 0.4439, 0.2359, 0.3045], ["Hf", 0.2618, 0.8235, 0.3698], ["O", 0.7976, 0.7126, 0.9479], ["O", 0.9181, 0.6748, 0.674], ["Hf", 0.2507, 0.2149, 0.881], ["O", 0.8982, 0.4516, 0.3386], ["Hf", 0.7777, 0.0896, 0.0757], ["O", 0.5335, 0.0152, 0.7606], ["Hf", 0.1128, 0.5135, 0.0047], ["O", 0.1851, 0.8707, 0.5246], ["O", 0.2653, 0.0467, 0.8077], ["Hf", 0.5416, 0.3945, 0.4984], ["Mg", 0.0251, 0.4078, 0.4595], ["O", 0.1814, 0.3855, 0.5352], ["O", 0.0384, 0.6413, 0.8891], ["O", 0.5936, 0.7874, 0.2593], ["O", 0.4123, 0.8088, 0.5012], ["O", 0.4981, 0.8104, 0.9825], ["Hf", 0.9614, 0.6308, 0.301], ["O", 0.2167, 0.6478, 0.6152], ["O", 0.9325, 0.8352, 0.4836], ["O", 0.8981, 0.1328, 0.9448], ["O", 0.4473, 0.5643, 0.1099], ["O", 0.4295, 0.2221, 0.9132], ["Mg", 0.8337, 0.0779, 0.791], ["Mg", 0.32, 0.2619, 0.5719], ["Mg", 0.5713, 0.6113, 0.2303], ["O", 0.1811, 0.9114, 0.0362], ["Mg", 0.2928, 0.6032, 0.1812], ["O", 0.0786, 0.4192, 0.8527], ["O", 0.3823, 0.3501, 0.4235], ["O", 0.9499, 0.0802, 0.6564], ["O", 0.3831, 0.9007, 0.2534], ["Mg", 0.4077, 0.9434, 0.8755], ["O", 0.8117, 0.6597, 0.4086], ["Mg", 0.1129, 0.3404, 0.6947], ["Hf", 0.569, 0.1891, 0.7921], ["Mg", 0.9649, 0.2928, 0.9096], ["O", 0.0952, 0.852, 0.7254], ["O", 0.9663, 0.5762, 0.1163], ["O", 0.7969, 0.9854, 0.3304], ["O", 0.6791, 0.8889, 0.4983], ["Mg", 0.8697, 0.8341, 0.0584], ["Hf", 0.0586, 0.7386, 0.5753], ["O", 0.584, 0.5497, 0.4007], ["Mg", 0.5156, 0.1611, 0.0545], ["Mg", 0.5188, 0.9137, 0.4076], ["O", 0.7212, 0.921, 0.0573], ["Hf", 0.8182, 0.5598, 0.0163], ["O", 0.9787, 0.8814, 0.9258], ["O", 0.6975, 0.5158, 0.1389], ["O", 0.2657, 0.3672, 0.0087], ["Mg", 0.7571, 0.501, 0.4296], ["O", 0.1667, 0.98, 0.2943], ["O", 0.1778, 0.4778, 0.1892], ["O", 0.0964, 0.7655, 0.3039], ["Mg", 0.04, 0.0321, 0.998], ["Hf", 0.6821, 0.1299, 0.3452], ["O", 0.8382, 0.4503, 0.8763], ["O", 0.9907, 0.051, 0.4261], ["Hf", 0.8478, 0.9948, 0.5294], ["O", 0.1728, 0.1482, 0.0447], ["O", 0.5189, 0.0894, 0.3946], ["O", 0.2933, 0.1778, 0.2414], ["O", 0.3109, 0.7991, 0.8243], ["Hf", 0.1765, 0.2995, 0.167], ["Hf", 0.5532, 0.8976, 0.1197], ["Mg", 0.781, 0.7311, 0.5725], ["Hf", 0.2729, 0.0158, 0.1475], ["Hf", 0.2659, 0.5319, 0.49], ["Hf", 0.4445, 0.4205, 0.9945], ["O", 0.5007, 0.3111, 0.1396], ["O", 0.8819, 0.78, 0.2252], ["O", 0.0183, 0.342, 0.0749], ["Mg", 0.6586, 0.3567, 0.193], ["Hf", 0.1421, 0.7914, 0.9042], ["O", 0.7662, 0.1542, 0.5009], ["O", 0.6295, 0.7103, 0.6539], ["Mg", 0.9285, 0.3217, 0.2286], ["O", 0.6208, 0.3085, 0.3571], ["O", 0.7955, 0.9193, 0.7087], ["O", 0.2248, 0.6612, 0.0249], ["O", 0.2839, 0.3189, 0.7388], ["Hf", 0.9861, 0.9262, 0.2975], ["Mg", 0.9631, 0.5246, 0.7615], ["O", 0.4203, 0.0176, 0.0451], ["O", 0.3067, 0.6448, 0.3496], ["O", 0.0738, 0.2754, 0.3156], ["Mg", 0.1414, 0.1312, 0.3951], ["O", 0.4261, 0.5224, 0.5833], ["O", 0.7087, 0.4204, 0.5809], ["Mg", 0.6244, 0.8842, 0.6781], ["Mg", 0.7469, 0.8122, 0.3386], ["Mg", 0.3035, 0.7989, 0.6483], ["O", 0.6102, 0.0754, 0.1778], ["O", 0.2085, 0.1298, 0.5566], ["O", 0.0873, 0.1882, 0.7969], ["O", 0.0667, 0.5882, 0.4521]]}, "structure_after_r2scan": {"lattice_angstrom": [[11.458, 0.158, -0.039], [0.158, 11.221, 0.062], [-0.039, 0.062, 10.933]], "sites_fractional": [["O", 0.7352, 0.2254, 0.7416], ["O", 0.5628, 0.3875, 0.8564], ["O", 0.4947, 0.2866, 0.6385], ["O", 0.375, 0.5303, 0.8683], ["Mg", 0.3909, 0.6791, 0.9481], ["Mg", 0.8243, 0.2864, 0.6016], ["Hf", 0.1263, 0.0346, 0.6773], ["Mg", 0.4142, 0.4324, 0.7337], ["O", 0.947, 0.0055, 0.1422], ["Mg", 0.5185, 0.6707, 0.5146], ["O", 0.781, 0.2317, 0.1971], ["Mg", 0.9019, 0.7945, 0.8004], ["Mg", 0.7054, 0.4062, 0.7689], ["O", 0.6579, 0.1401, 0.9554], ["O", 0.9594, 0.382, 0.6265], ["Mg", 0.4357, 0.2462, 0.3019], ["Hf", 0.2629, 0.8273, 0.3794], ["O", 0.8066, 0.7119, 0.9403], ["O", 0.9296, 0.6702, 0.6657], ["Hf", 0.254, 0.2053, 0.8804], ["O", 0.8959, 0.4485, 0.3383], ["Hf", 0.7822, 0.0871, 0.088], ["O", 0.5308, 0.0157, 0.7609], ["Hf", 0.1133, 0.5124, 0.003], ["O", 0.1887, 0.8871, 0.5385], ["O", 0.2661, 0.0387, 0.8031], ["Hf", 0.5407, 0.3985, 0.496], ["Mg", 0.0277, 0.3982, 0.4582], ["O", 0.1847, 0.3836, 0.5349], ["O", 0.0417, 0.6423, 0.8885], ["O", 0.6017, 0.7814, 0.253], ["O", 0.4074, 0.8149, 0.5054], ["O", 0.4998, 0.8043, 0.9828], ["Hf", 0.9612, 0.6214, 0.3028], ["O", 0.2185, 0.6541, 0.5992], ["O", 0.9119, 0.8381, 0.4894], ["O", 0.8963, 0.137, 0.9513], ["O", 0.4464, 0.5601, 0.1057], ["O", 0.4305, 0.219, 0.9137], ["Mg", 0.8309, 0.0785, 0.7991], ["Mg", 0.3226, 0.2584, 0.5667], ["Mg", 0.5737, 0.6105, 0.2191], ["O", 0.1876, 0.91, 0.0382], ["Mg", 0.2957, 0.5933, 0.1817], ["O", 0.0786, 0.4186, 0.85], ["O", 0.3793, 0.3689, 0.4168], ["O", 0.9522, 0.0773, 0.6686], ["O", 0.3841, 0.9054, 0.2667], ["Mg", 0.4077, 0.9383, 0.8745], ["O", 0.8115, 0.6575, 0.4016], ["Mg", 0.1163, 0.3329, 0.6932], ["Hf", 0.5686, 0.1857, 0.7934], ["Mg", 0.9708, 0.2894, 0.9085], ["O", 0.0857, 0.8431, 0.7254], ["O", 0.9665, 0.572, 0.1151], ["O", 0.8041, 0.9873, 0.3247], ["O", 0.6589, 0.9608, 0.49], ["Mg", 0.8738, 0.8316, 0.0539], ["Hf", 0.0617, 0.7415, 0.5601], ["O", 0.5838, 0.549, 0.3916], ["Mg", 0.5189, 0.1558, 0.0586], ["Mg", 0.4945, 0.9393, 0.4192], ["O", 0.7258, 0.9179, 0.0605], ["Hf", 0.8207, 0.5587, 0.0133], ["O", 0.9842, 0.8831, 0.9293], ["O", 0.7004, 0.5133, 0.1348], ["O", 0.2631, 0.3631, 0.011], ["Mg", 0.7533, 0.5013, 0.424], ["O", 0.1648, 0.9728, 0.2916], ["O", 0.1782, 0.475, 0.1986], ["O", 0.0875, 0.7688, 0.3545], ["Mg", 0.0422, 0.0341, 0.9989], ["Hf", 0.6657, 0.1179, 0.3654], ["O", 0.8385, 0.45, 0.8715], ["O", 0.0004, 0.0432, 0.4396], ["Hf", 0.8509, 0.0053, 0.536], ["O", 0.1741, 0.146, 0.0472], ["O", 0.4943, 0.1116, 0.4053], ["O", 0.2874, 0.176, 0.25], ["O", 0.3096, 0.7952, 0.8287], ["Hf", 0.1712, 0.2977, 0.1704], ["Hf", 0.5616, 0.8951, 0.1164], ["Mg", 0.7947, 0.7212, 0.5692], ["Hf", 0.2761, 0.0146, 0.1498], ["Hf", 0.2653, 0.526, 0.4796], ["Hf", 0.4375, 0.4138, 0.9914], ["O", 0.4997, 0.3082, 0.1399], ["O", 0.8955, 0.7788, 0.2236], ["O", 0.0186, 0.3417, 0.0761], ["Mg", 0.6555, 0.3534, 0.1928], ["Hf", 0.1444, 0.7895, 0.9073], ["O", 0.786, 0.1698, 0.4868], ["O", 0.6362, 0.7338, 0.616], ["Mg", 0.9235, 0.3144, 0.2296], ["O", 0.615, 0.3038, 0.36], ["O", 0.7953, 0.9233, 0.7088], ["O", 0.2232, 0.6572, 0.029], ["O", 0.2854, 0.3134, 0.7395], ["Hf", 0.9839, 0.9264, 0.3043], ["Mg", 0.9639, 0.5199, 0.7548], ["O", 0.4225, 0.0155, 0.0472], ["O", 0.306, 0.6515, 0.3454], ["O", 0.0684, 0.2699, 0.3191], ["Mg", 0.1428, 0.1251, 0.3937], ["O", 0.4253, 0.5302, 0.5793], ["O", 0.7041, 0.4266, 0.5831], ["Mg", 0.6292, 0.8997, 0.6664], ["Mg", 0.7529, 0.8161, 0.3276], ["Mg", 0.3031, 0.7934, 0.6524], ["O", 0.6102, 0.0687, 0.1897], ["O", 0.2059, 0.1355, 0.5577], ["O", 0.0921, 0.185, 0.8017], ["O", 0.0664, 0.573, 0.4495]]}, "run_times": ["r²SCAN and HSE06 on the channel's crystal in our DFT code (8 atoms): 120 s on 16 vCPUs (Intel Xeon).", "melt, quench and vibrations of the glass with PET-MAD, 6 runs (113 atoms): 3,678 to 3,972 s each on 4 vCPUs (AMD EPYC).", "r²SCAN relaxation of the glass in our DFT code, 6 runs (113 atoms): 161 to 482 s each on 16 vCPUs (AMD EPYC, Intel Xeon).", "levels of the glass in our DFT code, once with HSE06 and twice with dielectric-dependent PBE0, 6 runs (113 atoms): 420 to 601 s each on 16 vCPUs (AMD EPYC).", "melt and quench of the insulator on the channel with PET-MAD, 10 runs (236 atoms): 1,107 to 2,541 s each on 16 vCPUs (AMD EPYC).", "r²SCAN relaxation of the stack in our DFT code, 10 runs (236 atoms): 178 to 485 s each on 16 vCPUs (AMD EPYC, Intel Xeon)."]}